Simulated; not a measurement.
{"formula": "RbCaP3O9", "space_group": "P-6c2", "property": "band gap", "method": {"name": "HSE06, without phonons or spin–orbit coupling, but for the values that name the coupling", "program": "dft"}, "values": {"band_gap_eV": 6.96, "gap_type": "indirect", "valence_top_at": "K", "conduction_bottom_at": "Γ", "least_direct_gap_eV": 7.1, "least_direct_gap_at": "Γ", "band_gap_with_spin_orbit_eV": 6.96}, "structure": {"cell": {"a": 6.922, "c": 10.51}, "sites": [["Rb", "2a", 0, 0, 0], ["Ca", "2c", "1/3", "2/3", 0], ["P", "6k", 0.4456, 0.0637, 0.25], ["O", "6k", 0.4399, 0.2928, 0.25], ["O", "12l", 0.0541, 0.3992, 0.1285]], "relaxed_in": "r²SCAN", "starting_structure": "a guess, made by putting other elements into another crystal's structure, and relaxing or resizing it with learned potentials"}, "ground_state": {"method": "r²SCAN", "program": "dft", "energy_above_hull_meV_per_atom": 0, "band_gap_eV": 5.8, "magnetic_order": "none"}, "notes_on_the_results": {"notes": ["Spin–orbit coupling doesn't change the gap in r²SCAN on this structure, and so is taken not to change HSE06's."], "on_the_method": {"known_error": "In our tests on 19 crystals other than halides to which it gave over 6 eV, HSE06 missed the measured gap, mostly an edge of absorption, by 0.65 eV on average, and was usually too narrow."}}, "run_times": {"this_property": ["HSE06 single point with band energies (28 atoms, 18 k-points, bands at 2 k-points): 36 s on 16 vCPUs (Intel Xeon).", "r²SCAN+SOC single point with band energies (28 atoms, 48 k-points, with a search for the band edges over many further k-points): 1.9 min on 16 vCPUs (Intel Xeon).", "Together these used 40 vCPU-minutes.", "Of these, the runs added for a study of the band edges with spin–orbit coupling (methods run: r²SCAN+SOC) used 30 vCPU-minutes.", "A calculation may also rest on runs that weren't added for it."]}}